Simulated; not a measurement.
{"formula": "ScSiSe3", "space_group": "R-3", "property": "point defect", "of": {"defect": "Cl on Se's site"}, "method": {"name": "HSE06 supercell at one k-point, with the atoms held where r²SCAN+rVV10 left them after a search in PBEsol, and corrected for its size", "program": "VASP 6.6.1, with our DFT code for the band gap and the permittivities, and pydefect 0.10.1 for the correction", "known_error": "Twenty donors' levels were 0.13 eV from measured ones on average, but the eight deeper than 0.1 eV were 0.3 off and the worst 1.2."}, "notes": ["Charges from +1 to −1 were calculated, in a supercell of 50 atoms whose images lie 10.0 Å apart. There, at one mean-value k-point, away from Γ, VASP relaxed twelve defect structures with PBEsol, and then, with r²SCAN+rVV10, the best at each charge that the defect held. A relaxation stops, often at its first step in the second functional, once it is predicted to gain under 4 meV more in the first or 8 meV in the second, and that gain is counted. One that runs out of steps may have up to 50 meV left. The size correction (after Kumagai and Oba) uses a static permittivity of 5.7 to 14.7 by axis.", "Only the nearest neighbours are listed, so longer bonds may be left out.", "The remaining notes are on the crystal's structure and ground state.", "The gap in r²SCAN+rVV10 is typically 20 to 30% too narrow, by our tests."], "structure": {"cell": {"a": 6.492, "c": 19.977}, "sites": [["Sc", "6c", 0, 0, 0.1664], ["Si", "6c", 0, 0, 0.4437], ["Se", "18f", -0.0004, 0.34, 0.5857]], "relaxed_in": "r²SCAN+rVV10", "starting_structure": "a guess, made by putting other elements into another crystal's structure, and relaxing or resizing it with learned potentials"}, "values": {"host_band_gap_eV": 2.03, "stable_charges": [1, -1], "further_charges_may_be_stable": true, "transition_levels": [{"charges": "+1/-1", "above_valence_band_eV": 1.87, "below_conduction_band_eV": 0.16}]}, "ground_state": {"method": "r²SCAN+rVV10", "program": "our DFT code", "energy_above_hull_meV_per_atom": 0, "magnetic_order": "none"}, "notes_on_the_results": {"notes": ["VASP then ran HSE06 on two of the defect's structures and on the perfect cell, with the atoms held. Those are the states that were stable in r²SCAN or might become so, and the hybrid hasn't tested any other charge. The valence-band top is the perfect cell's highest level, moved by r²SCAN's step from its k-point to the true top, and the gap of 2.0 eV is HSE06's by our DFT code.", "As the Fermi level rises through the gap, the defect's charge goes from +1 to −1. (+1/−1) lies 1.87 eV above the valence-band top and 0.16 eV below the conduction-band bottom. It takes more than one electron at once, but there the charge 0 lies 0.05 eV higher by a hydrogen-like estimate, so near that a negative U isn't shown.", "Counting from the valence-band top, the study from r²SCAN+rVV10's energies, in the same gap, has (+1/−1) at 1.76 eV.", "At a charge of +1, it has 1 Si at 2.28 Å and 2 Sc at 2.81 Å, where Se had 1 Si at 2.29 Å and 2 Sc at 2.74 Å. At a charge of −1, it has 2 Sc at 2.50 to 2.54 Å, where Se had 1 Si at 2.29 Å and 2 Sc at 2.74 Å (of which 1 Si is now 3.44 Å away), and lies 0.4 Å off the site, and one Si atom has moved 1.1 Å away from the defect's site."]}, "run_times": {"this_property": ["Our DFT code, r²SCAN single point, 2 runs (10 atoms): 7 s (50 k-points) and 13 s (196 k-points) on 4 vCPUs (AMD EPYC).", "Our DFT code, r²SCAN single point with band energies, 4 runs (10 atoms): from 7 s (98 k-points, bands at 4 k-points) to 16 s (50 k-points, bands at 65 k-points) on 4 vCPUs (AMD EPYC), summing to 48 s.", "Our DFT code, HSE06 single point with band energies (10 atoms, 81 k-points, bands at 3 k-points): 13 min on 16 vCPUs (AMD EPYC).", "Our DFT code, r²SCAN DFPT Γ-point phonons, permittivity and Born charges with their ground state (10 atoms, 81 k-points, further k-points of its own for the field's response): 57 s on 16 vCPUs (AMD EPYC).", "pydefect, finite-size charge corrections, 14 runs: 2 to 3 s each on 4 vCPUs, summing to 39 s.", "Its runs, timed or not, include those on the perfect crystal, and the semilocal search for the defect's structures."]}}